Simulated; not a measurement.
{"formula": "RhGa3", "space_group": "Cmcm", "property": "surface energy and work function", "of": {"face": "(0 1 0)", "termination": "Ga, with 2 Ga at 0.82 Å beneath it as cut"}, "method": {"name": "r²SCAN on a slab", "program": "dft", "known_error": "In our r²SCAN tests, work functions were 0.2 eV too low on average and up to 0.7 (37 faces of 16 crystals), and five elements' mean surface energies within 21% of measurement; compounds' are untested."}, "notes": ["The surface stress is rough: in our test on one face of a metal, it went from 0.8 to 1.9 N/m with the mesh and the thickness.", "The cut breaks 36.5 Ga–Ga (2.56 to 2.93 Å) and 7.3 Rh–Ga (2.55 Å) bonds per nm², for the two new faces together.", "The slab is bare and stoichiometric. A learned potential (PET-OMat) chose its cut and starting positions, from which r²SCAN relaxed it. A reconstruction may have been missed, and no other thickness was tried."], "values": {"surface_energy_J_per_m2": 1.27, "work_function_eV": 4.28, "tensile_surface_stress_averaged_over_directions_N_per_m": 0.2, "outer_atoms_move_out_from_slab_middle_A": {"Ga": -0.17}}, "structure": {"cell": {"a": 3.268, "b": 9.081, "c": 8.39}, "sites": [["Rh", "4c", 0, 0.2342, 0.25], ["Ga", "4c", 0, 0.9539, 0.25], ["Ga", "8f", 0, 0.3634, 0.5381]], "relaxed_in": "r²SCAN", "starting_structure": "a measured one from the Crystallography Open Database", "slab": {"atoms": 24, "thickness_A": 13.6, "surface_cell": {"a": 3.27, "b": 8.39, "gamma": 90.0}}}, "ground_state": {"method": "r²SCAN", "program": "dft", "energy_above_hull_meV_per_atom": 0, "magnetic_order": "none"}, "notes_on_the_results": {"notes": ["The remaining notes are on the crystal's structure and ground state.", "The crystal's relaxation began in space group Cmc2_1 with 8 atoms in the primitive cell, and ended within 0.03 Å of the higher symmetry of space group Cmcm."]}, "run_times": {"this_property": ["The learned potential PET-OMat, first guess at the structure, which DFT may not use (8 atoms): 9 s on 4 vCPUs (AMD EPYC).", "The learned potential PET-OMat, screening and relaxations of candidate slabs, 3 runs (at most 112 atoms): from 21 s (1 face) to 3.8 min (13 faces) on 16 vCPUs, summing to 5.0 min.", "r²SCAN relaxation in a fixed cell, 3 runs (cell with vacuum): from 40 s (16 atoms, 144 k-points, 6 steps) to 87 s (32 atoms, 32 k-points, 7 steps) on 16 vCPUs (AMD EPYC), summing to 3.3 min.", "r²SCAN single point, 6 runs: from 14 s (8 atoms, 2,312 k-points) to 82 s (32 atoms, 72 k-points, cell with vacuum) on 16 vCPUs (AMD EPYC), summing to 4.0 min.", "Together these used 3.3 vCPU-hours.", "These runs were for 3 cuts of its faces together."]}}